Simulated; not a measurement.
{"formula": "Ti5Co6Al", "space_group": "Immm", "property": "magnetic moments under pressure", "method": {"name": "r²SCAN, from cells of slightly less and more volume with the shape and atoms relaxed, at 0 K", "program": "dft", "known_error": "In our tests of r²SCAN on three strongly magnetic metals, the net moment's fall with pressure was within 12% of the measured one in two of them, but three times too small in YFe₂, and in 29 crystals whose d ln m/d ln V was 1 or more, another meta-GGA found no magnetic order in half, and typically differed by a factor of two in the rest."}, "notes": ["The remaining notes are on the crystal's structure and ground state.", "r²SCAN puts the magnetic metals Cr, Fe and Co too low in energy beside many of their compounds, so one that has been made can seem unstable, most of all where that element is among its competing phases.", "r²SCAN can give a metal moments that are too large, or that the real one lacks, and can choose the wrong order."], "values": {"log_moment_slope_with_log_volume": 1.91, "hydrostatic_bulk_modulus_GPa": 166}, "structure": {"cell": {"a": 4.191, "b": 5.934, "c": 12.574}, "sites": [["Ti", "2a", 0, 0, 0], ["Ti", "4i", 0, 0, 0.3384], ["Ti", "4j", 0.5, 0, 0.1681], ["Co", "4h", 0, 0.2567, 0.5], ["Co", "8l", 0, 0.2472, 0.1686], ["Al", "2d", 0.5, 0, 0.5]], "relaxed_in": "r²SCAN", "starting_structure": "a calculated one from the Alexandria database"}, "ground_state": {"method": "r²SCAN", "program": "dft", "energy_above_hull_meV_per_atom": 9, "magnetic_order": "ferromagnetic"}, "notes_on_the_results": {"notes": ["With 2% less and more volume (steps of 0.02 in ln V), and the shape and atoms relaxed, in the same magnetic order, the pressure changes by +3.46 and −3.18 GPa, which is a bulk modulus of 166 GPa. Each 1% of volume changes a by 0.32%, b by 0.35% and c by 0.33%.", "The integral of the spin density's size, which is 0.90 μB per atom, changes by −3.82% when squeezed and by +3.82% when stretched, so d ln m/d ln V is 1.91. The net moment changes by −0.019 and +0.020 μB per formula unit."]}, "run_times": {"this_property": ["r²SCAN relaxation in a fixed cell, 6 runs (12 atoms, 560 k-points, spin-polarised): from 12 s (1 step) to 51 s (2 steps) on 16 vCPUs, summing to 2.9 min."]}}